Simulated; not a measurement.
{"formula": "Zr2BBi", "space_group": "P6_3/mmc", "property": "plasma frequency and Fermi velocity", "method": {"name": "r²SCAN", "program": "The DFT code and BoltzTraP2 26.3.1", "known_error": "In our tests on 28 metals, its plasma frequencies missed the measured ones by 13% in the median and were mostly too high, most of all in the magnets Fe and FeSn, at 1.7 and 2.6 times the measured."}, "notes": ["BoltzTraP2 interpolated the bands from 635 irreducible k-points. The sums over the Fermi surface are at 300 K, without spin–orbit coupling. The plasma frequency is Drude's, unscreened. All electrons are taken to have one mean free path λ, which isn't calculated. Correlations that make electrons heavier are left out."], "structure": {"cell": {"a": 3.559, "c": 14.522}, "sites": [["Zr", "4f", "1/3", "2/3", 0.5872], ["B", "2a", 0, 0, 0], ["Bi", "2c", "1/3", "2/3", 0.25]], "relaxed_in": "r²SCAN", "starting_structure": "a calculated one from the Open Quantum Materials Database"}, "values": {"plasma_frequency_eV": 4.46, "rms_fermi_velocity_1e5_m_per_s": 5.38, "resistivity_times_mean_free_path_1e-16_ohm_m2": 14.6, "lowest_plasma_frequency_eV": 3.79, "highest_plasma_frequency_eV": 4.76, "resistivity_times_mean_free_path_along_best_axis_1e-16_ohm_m2": 13.7, "resistivity_times_mean_free_path_along_worst_axis_1e-16_ohm_m2": 16.9}, "ground_state": {"method": "r²SCAN", "program": "dft", "energy_above_hull_meV_per_atom": 73, "magnetic_order": "none"}, "notes_on_the_results": {"notes": ["The plasma frequency is 4.76 eV in the ab plane and 3.79 along c, with a root mean square of 4.46. On their own k-mesh, these sums have 0.52 states per eV and atom at the Fermi level.", "The resistivity times λ is 13.7 × 10⁻¹⁶ Ω m² in the ab plane and 16.9 along c, with a harmonic mean of 14.6."]}, "run_times": {"this_property": ["r²SCAN single point with band energies, 2 runs (8 atoms, 363 k-points): 6 s (bands at 63 k-points) and 17 s (bands at 111 k-points) on 4 vCPUs (AMD EPYC).", "r²SCAN single point with band energies, 5 runs (8 atoms, 363 k-points): from 7 s (bands at 280 k-points) to 12 s (bands at 635 k-points) on 16 vCPUs (AMD EPYC), summing to 49 s.", "BoltzTraP2, band interpolation and Boltzmann transport, 4 runs (8 atoms): from 8 s (6 bands, 63 irreducible k-points) to 9 s (7 bands, 635 irreducible k-points) on 4 vCPUs (Intel Xeon), summing to 33 s.", "Together these used 17 vCPU-minutes."]}}